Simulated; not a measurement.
{"reaction": "TeMe(SiMe3) → TeMe + SiMe3", "what": "Loss of SiMe3 from methyl(trimethylsilyl)tellurium as a radical, in the gas", "ligands": {"Me": "methyl", "SiMe3": "trimethylsilyl"}, "about": "Each species is calculated as one uncharged molecule in vacuum, in its lowest form found, whatever its form in a real solid, liquid or vapour. Molecules are chosen to fill series, and some have never been made.", "series": ["Loss of SiMe3 from MMe(SiMe3) as a radical, in the gas", "Loss of X from TeMeX as a radical, in the gas", "Loss of SiMe3 from Te(SiMe3)Z as a radical, in the gas"], "method": {"program": "The DFT code, in Gaussian basis sets, with all electrons and scalar relativity (X2C).", "structures": "Shapes, conformers and spins were searched with the learned potential OrbMol-v2. The lowest few of each spin were then relaxed in PBE0-D3(BJ), which also gave the harmonic vibrations. That used x2c-TZVPPall on C and H, and the energies' basis on other atoms.", "energies": "Single points on those structures, each with a search for lower electronic states, in x2c-TZVPPall (quadruple zeta from K on) with added diffuse functions, and with no counterpoise correction. Open shells are unrestricted, and so is a singlet where that lowers it. Each species has the spin that is lowest in ωB97M-V, which is the main method. ωB97M(2) is a double hybrid.", "CCSD(T)": "On restricted Hartree–Fock orbitals, in x2c-TZVPPall, plus MP2's change on going to x2c-QZVPPall with added diffuse functions. Hf to Hg instead have cc-pwCVTZ-PP and cc-pwCVQZ-PP, with core potentials. The valence is correlated, with any shells just under it, and the rest is frozen. It isn't extrapolated to a complete basis.", "thermal_terms": "An ideal gas at 1 bar, of rigid rotors with PBE0-D3(BJ)'s unscaled harmonic vibrations. The entropy of modes under about 100 cm⁻¹ is damped by Grimme's formula. Only one conformer counts, so entropies and free energies of floppy molecules are rough. All the methods share these terms, and the spin–orbit shift.", "charges_and_bond_orders": "Intrinsic charges and spin populations come from the DFT code's own form of intrinsic atomic orbitals, and bond orders are Wiberg–Mayer indices in similar orbitals.", "spin_orbit_coupling": "Its shift is that of self-consistent two-component PBE0, in a triple-zeta basis with spin–orbit core potentials on heavy atoms. A light degenerate radical has its first-order lowering instead, and a free F, Cl or Br atom has its hydride's shift plus that lowering (an atom's from the DFT code's built-in PBE atom)."}, "check_against_measurements": "On 36 measured main-group bond enthalpies (nearly all to H, halogens or alkyls, and none of them to Ga or In), ωB97M-V is off by a mean of 10 kJ/mol (3.1%), and passes the marks that were set beforehand. Its changes between like molecules are 18% off, and 40 of the 40 clear ones have the right sign. The other methods' mean errors are PBE0-D3(BJ) 4.7% on 39, r²SCAN-D4 5.4% on 39, ωB97M(2) 3.3%, CCSD(T) 3.3% on 38. Cases that the two ωB97M functionals were probably fitted to don't count for those.", "check_of_the_search": "Of 139 random reactions that were searched again, with 2.5 times the effort and other random starts, 0 of 263 species and 2 of 32 saddles came out over 4 kJ/mol lower. The largest fall in a barrier was 41 kJ/mol (13%). The reaction enthalpies moved by a mean of 0.1 kJ/mol (0.04%). That leaves out 1 whose repeat hadn't ended.", "doubts": ["TeMe has a degenerate ground state, whose spin–orbit lowering (about 22 kJ/mol to first order) is treated only roughly, and may be missed in part or wholly. Every method shares that error."], "products_less_reactants": {"enthalpy_at_298_K_kJ_per_mol": {"ωB97M-V": 276.4, "PBE0-D3(BJ)": 271.1, "r²SCAN-D4": 260.2, "ωB97M(2)": 282.9, "CCSD(T)": 278.5}, "agreement": "The 5 values agree on its sign. They span 23 kJ/mol, or 8% of ωB97M-V's.", "its_parts_kJ_per_mol": {"ωB97M-V electronic energy": 310.5, "spin–orbit shift": -23.8, "PBE0-D3(BJ) zero-point energy": -10.6, "heating to 298 K": 0.3}, "PBE0-D3(BJ)_entropy_at_298_K_J_per_mol_K": 158, "ωB97M-V_Gibbs_energy_at_1_bar_kJ_per_mol": {"298 K": 229, "500 K": 196, "700 K": 163}, "D3(BJ)_dispersion's_part_of_PBE0's_value_kJ_per_mol": 15.6}, "the_broken_bond_in_PBE0-D3(BJ)": {"ligand": "SiMe3", "distances_Å": {"Te–Si": 2.508}, "bond_order": 0.96, "relaxed_force_constant_N_per_m": 157, "ligand's_intrinsic_charge_e": 0.14, "ligand's_Bader_charge_e": 0.51, "electronic_energy_to_part_the_unrelaxed_fragments_kJ_per_mol": 304, "their_relaxation_afterwards_kJ_per_mol": {"the rest": 0, "the ligand": 0}}, "ceilings_on_the_rate": {"method": "A rough ceiling, as no path was searched: the equilibrium constant, times the rate at which the two products would rejoin if every collision of hard spheres 5 Å across did so, and at most kT/h. A barrier to rejoining, a change of spin or the need to line up makes the real rate lower, perhaps by powers of ten. It's the forward rate alone, in the high-pressure limit, so a small molecule at a reactor's pressure can be far slower, and a surface far faster. The rates aren't checked against measurements, and an error of 10 kJ/mol changes one 8-fold at 300 °C. The methods share their entropies, whose error can be tenfold too, and isn't in the spread.", "200 °C": {"log10_of_the_rate_per_s": {"ωB97M-V": -12.4, "PBE0-D3(BJ)": -11.8, "r²SCAN-D4": -10.6, "ωB97M(2)": -13.1, "CCSD(T)": -12.6}, "spread_across_methods_in_powers_of_ten": 2.5, "in_ωB97M-V": {"set_by": "the products' parting", "ΔH_kJ_per_mol": 275, "log10_of_the_prefactor_of_exp(−ΔH/RT)_per_s": 17.9}}, "300 °C": {"log10_of_the_rate_per_s": {"ωB97M-V": -7.0, "PBE0-D3(BJ)": -6.6, "r²SCAN-D4": -5.6, "ωB97M(2)": -7.6, "CCSD(T)": -7.2}, "spread_across_methods_in_powers_of_ten": 2.1, "in_ωB97M-V": {"set_by": "the products' parting", "ΔH_kJ_per_mol": 273, "log10_of_the_prefactor_of_exp(−ΔH/RT)_per_s": 17.9}}, "400 °C": {"log10_of_the_rate_per_s": {"ωB97M-V": -3.3, "PBE0-D3(BJ)": -2.9, "r²SCAN-D4": -2.0, "ωB97M(2)": -3.8, "CCSD(T)": -3.5}, "spread_across_methods_in_powers_of_ten": 1.8, "in_ωB97M-V": {"set_by": "the products' parting", "ΔH_kJ_per_mol": 272, "log10_of_the_prefactor_of_exp(−ΔH/RT)_per_s": 17.8}}}, "species": [{"species": "TeMe(SiMe3)", "name": "methyl(trimethylsilyl)tellurium", "formula": "C4H12SiTe", "spin": "singlet", "starts_relaxed": {"by the learned potential": 24, "by DFT, until clearly higher": 1}, "in_PBE0-D3(BJ)": {"bonds_to_the_centre": [{"ligand": "Me", "count": 1, "distances_Å": {"Te–C": 2.151}, "bond_order": 1.0, "relaxed_force_constant_N_per_m": 213, "ligand's_intrinsic_charge_e": -0.13}, {"ligand": "SiMe3", "count": 1, "distances_Å": {"Te–Si": 2.508}, "bond_order": 0.96, "relaxed_force_constant_N_per_m": 157, "ligand's_intrinsic_charge_e": 0.14}], "angles_degrees": {"C–Te–Si": [95]}, "centre's_charge_e": {"intrinsic": -0.01, "Bader": -0.31}, "dipole_moment_D": 1.81, "highest_filled_level_eV": -5.79, "orbital_gap_eV": 5.21, "zero_point_energy_kJ_per_mol": 389.1, "entropy_at_298_K_J_per_mol_K": 442, "strongest_harmonic_infrared_bands_[cm⁻¹,km/mol]": [[626, 23], [847, 92], [861, 257], [1269, 73], [3125, 24]], "atoms_Å": "Te 0.000 0.000 0.000; C 1.605 -1.429 0.095; H 2.545 -0.916 0.279; H 1.404 -2.159 0.875; H 1.642 -1.927 -0.871; C -0.965 2.167 2.599; Si 0.317 0.828 2.346; C 2.046 1.516 2.546; C 0.058 -0.576 3.557; H -0.824 2.986 1.892; H -0.885 2.575 3.611; H -1.976 1.776 2.473; H 2.197 1.874 3.568; H 2.801 0.753 2.346; H 2.216 2.347 1.860; H -0.951 -0.982 3.473; H 0.207 -0.226 4.583; H 0.765 -1.388 3.377"}}, {"species": "TeMe", "name": "methyltellurium", "formula": "CH3Te", "spin": "doublet", "⟨S²⟩_in_ωB97M-V": 0.753, "starts_relaxed": {"by the learned potential": 16, "by DFT, until clearly higher": 3}, "in_PBE0-D3(BJ)": {"bonds_to_the_centre": [{"ligand": "Me", "count": 1, "distances_Å": {"Te–C": 2.135}, "bond_order": 1.03, "relaxed_force_constant_N_per_m": 219, "ligand's_intrinsic_charge_e": -0.12}], "centre's_charge_e": {"intrinsic": 0.12, "Bader": 0.19}, "centre's_intrinsic_spin_population": 1.0, "dipole_moment_D": 1.29, "highest_filled_level_eV": -5.91, "orbital_gap_eV": 2.19, "zero_point_energy_kJ_per_mol": 91.1, "entropy_at_298_K_J_per_mol_K": 263, "strongest_harmonic_infrared_bands_[cm⁻¹,km/mol]": [[441, 16], [544, 4], [1250, 7], [1456, 10], [3070, 5]], "atoms_Å": "Te 0.000 0.000 0.000; C -0.967 1.304 1.387; H -1.546 2.053 0.854; H -0.231 1.764 2.041; H -1.639 0.683 1.980"}}, {"species": "SiMe3", "name": "trimethylsilyl radical", "formula": "C3H9Si", "smiles": "C[Si](C)C", "spin": "doublet", "⟨S²⟩_in_ωB97M-V": 0.751}], "run_times": ["search over shapes, conformers and spins, with the learned potential OrbMol-v2, 3 runs (5 to 18 atoms): 19 to 80 s each on 4 vCPUs (AMD EPYC).", "PBE0-D3(BJ) relaxations and vibrations, in the DFT code (18 atoms): 136 s on 8 vCPUs (AMD EPYC).", "single points in four functionals, with PBE0's charges and bond orders, in the DFT code (18 atoms): 73 s on 8 vCPUs (AMD EPYC).", "PBE0-D3(BJ) relaxations and vibrations, in the DFT code, 2 runs (5 to 13 atoms): 36 to 118 s each on 4 vCPUs (AMD EPYC).", "single points in four functionals, with PBE0's charges and bond orders, in the DFT code, 2 runs (5 to 13 atoms): 38 to 47 s each on 4 vCPUs (AMD EPYC).", "PBE0 single points without and with spin–orbit coupling, in the DFT code (18 atoms): 9 s on 8 vCPUs (AMD EPYC).", "CCSD(T) in a triple-zeta basis, and MP2 in a quadruple-zeta one, in the DFT code, 2 runs (13 to 18 atoms): 49 to 234 s each on 16 vCPUs (AMD EPYC).", "PBE0 single points without and with spin–orbit coupling, in the DFT code, 2 runs (5 to 13 atoms): 15 to 22 s each on 4 vCPUs (AMD EPYC).", "CCSD(T) in a triple-zeta basis, and MP2 in a quadruple-zeta one, in the DFT code (5 atoms): 40 s on 8 vCPUs (AMD EPYC).", "PBE0-D3(BJ) single points of the two unrelaxed fragments, in the DFT code (5 atoms): 14 s on 4 vCPUs (AMD EPYC)."]}